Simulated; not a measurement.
{"formula": "Y3Mg3IrCuGa", "space_group": "P-6", "property": "relaxed structure and formation energy", "method": {"name": "r²SCAN", "program": "dft", "known_error": "On alloys and other crystals with few anions or none in our tests, it missed measured formation enthalpies by 0.05 eV per atom and volumes by 1.5% on average. Its competing phases and elements may have used one too. Put on one zero, their energies agreed within 0.13 meV per atom in nine of ten, but about one magnetic run in fifty ended in another state."}, "notes": ["A learned potential took the relaxation's first steps, and DFT finished it. No distortion of lower symmetry was looked for, except any that an order of spins or orbitals brings, so the crystal may be unstable against one.", "The values with spin–orbit coupling rest on a further run, with no atom moved. All the others leave it out.", "The hull is built from a list of measured and predicted phases of these elements, in the same method. Most of those were relaxed by a learned potential and then loosely by DFT, which in a few left the potential's cell as it was.", "In our tests the cohesive energies of 22 transition metals missed by 0.4 eV per atom on average, and a compound carries its elements' errors in proportion.", "The states at the Fermi level are averaged over about 0.1 eV.", "Our list of phases has no other structure of this formula, so none was compared."], "structure": {"cell": {"a": 7.589, "c": 3.896}, "sites": [["Y", "3j", 0.3112, 0.0713, 0], ["Mg", "3k", 0.088, 0.663, 0.5], ["Ir", "1b", 0, 0, 0.5], ["Cu", "1c", "1/3", "2/3", 0], ["Ga", "1f", "2/3", "1/3", 0.5]], "relaxed_in": "r²SCAN", "before_relaxation": {"source": "a calculated one from the Open Quantum Materials Database", "space_group": "P-6", "cell": {"a": 7.55, "c": 3.956}, "sites": [["Y", "3j", 0.3138, 0.0716, 0], ["Mg", "3k", 0.0889, 0.6658, 0.5], ["Ir", "1b", 0, 0, 0.5], ["Cu", "1c", "1/3", "2/3", 0], ["Ga", "1f", "2/3", "1/3", 0.5]]}}, "values": {"formation_energy_eV_per_atom": -0.504, "energy_above_hull_meV_per_atom": 10, "cohesive_energy_eV_per_atom": 3.99, "band_gap_eV": 0.0, "states_at_fermi_level_per_eV_per_atom": 0.75, "unenhanced_sommerfeld_coefficient_mJ_per_K2_per_mol_of_atoms": 1.77, "density_g_per_cm3": 5.68, "volume_Å3_per_atom": 21.59, "magnetic_order": "none", "formation_energy_with_spin_orbit_eV_per_atom": -0.501, "band_gap_with_spin_orbit_eV": 0.0, "states_at_fermi_level_with_spin_orbit_per_eV_per_atom": 0.71, "dimensions_of_bonding": 3, "is_polar": false, "nearest_neighbours_Å": {"Mg–Cu": 2.69, "Y–Ir": 2.9, "Mg–Ga": 2.91}, "neighbours": {"Y": "2 Ir at 2.90 Å, 2 Ga at 3.11 Å, 1 Cu at 3.16 Å and 6 Mg (2 at 3.24, 2 at 3.32 and 2 at 3.42 Å)", "Mg": "2 Cu at 2.69 Å, 1 Ga at 2.91 Å, 1 Ir at 2.95 Å, 2 Mg at 3.20 Å and 6 Y (2 at 3.24, 2 at 3.32 and 2 at 3.42 Å)", "Ir": "6 Y at 2.90 Å and 3 Mg at 2.95 Å", "Cu": "6 Mg at 2.69 Å and 3 Y at 3.16 Å", "Ga": "3 Mg at 2.91 Å and 6 Y at 3.11 Å"}, "shortest_distances_of_other_pairs_Å": {"Y–Y": 3.71, "Ir–Ir": 3.9, "Cu–Cu": 3.9, "Ga–Ga": 3.9}, "lowest_mixture_of_other_formulas": [{"formula": "Y3Mg3CuGa2", "space_group": "P-62m", "share_of_atoms": 0.5, "formation_energy_eV_per_atom": -0.483, "structure_is_from": "OQMD"}, {"formula": "Y3Mg3Ir2Cu", "space_group": "P-62m", "share_of_atoms": 0.5, "formation_energy_eV_per_atom": -0.544, "structure_is_from": "OQMD"}], "energy_above_that_mixture_meV_per_atom": 10}, "notes_on_the_results": {"notes": ["The formation energy is relative to hcp Y (ferromagnetic in r²SCAN, unlike the real metal; the moments lower that metal by about 40 meV per Y atom), hcp Mg, fcc Ir, fcc Cu and α-Ga.", "No lower state came from starting with parallel or opposed spins."]}, "run_times": {"relaxation_and_ground_state": ["The learned potential PET-MAD, first guess at the structure, which DFT may not use (9 atoms): 10 s on 4 vCPUs (Intel Xeon).", "r²SCAN single point, 8 runs (9 atoms): from 13 s (225 k-points, light settings) to 31 s (54 k-points, spin-polarised) on 4 vCPUs (AMD EPYC), summing to 2.9 min.", "r²SCAN single point, 5 runs (spin-polarised, light settings): from 18 s (18 atoms, 5×5×5 k-mesh) to 86 s (18 atoms, 162 k-points) on 16 vCPUs, summing to 3.8 min.", "r²SCAN relaxation (9 atoms, 250 k-points, 5 steps): 14 s on 16 vCPUs (AMD EPYC).", "r²SCAN single point with band energies (9 atoms, 270 k-points, bands at 152 k-points): 14 s on 16 vCPUs (AMD EPYC).", "r²SCAN single point with density of states (9 atoms, 128 k-points, 1,024-point k-mesh for the density of states): 23 s on 4 vCPUs (AMD EPYC).", "r²SCAN+SOC single point with density of states (9 atoms, 128 k-points, 1,024-point k-mesh for the density of states): 33 s on 16 vCPUs (AMD EPYC).", "Together these used 90 vCPU-minutes."]}}